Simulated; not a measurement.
{"formula": "Sr4Pd5ZnP6", "space_group": "Immm", "property": "orbital make-up of the electronic states", "method": {"name": "r²SCAN, with Löwdin's projections of the states", "program": "our DFT code", "known_error": "In our tests on 61 crystals, our DFT code and VASP agreed within 0.05 eV on a centre and 1 point on a share nine times in ten, but another choice of orbitals often changes a share by 10 to 60% of itself, and typically moves a centre by 0.1 eV, or by 0.3 for an early metal's d and 0.7 for a metal's p."}, "notes": ["Our DFT code projects the states on free atoms' orbitals, made orthogonal by Löwdin's method, and our own script averages over energy, so counts and shares are approximate.", "A shell's centre is the mean energy of the middle 80% of its filled states, over all its element's atoms, and its marks are the means around their 10% and 90% points. Its count includes its share of the bonds, so a formally empty shell has one too.", "In our tests against measurement (in arXiv:1505.05245 and arXiv:2007.11150), r²SCAN put the d states of Zn and Cd 1.6 to 3.2 eV too high.", "Energies are from the Fermi level, and states are counted down to −12 eV, or −17 for Zn 3d and P 3p. A shell may have gaps between its marks, so its centre is a mean and needn't be a level. Weight in a distant band can pull a mark far out, and the centre too.", "Densities of states are of both spins, and are converged to about 5%, except beside narrow peaks and in dips. Those at the Fermi level are averaged over about 0.1 eV, so beside a steep edge they take in its tail.", "The rest of the states lies in shells that aren't named, such as most elements' outer s, or in no orbital, as between the atoms. Most metals' empty p shells aren't projected on, so their neighbours' counts and shares take in part of that weight.", "The empty d shell of Sr is projected on for the shares, and not for the counts.", "The d shell of Sr is wide enough to take in part of the neighbours' states, so its weight at the Fermi level can be too high."], "values": {"filled_shells": {"Pd 4d": {"electrons_per_atom": 9.3, "centre_eV": -3.48, "lower_mark_eV": -5.3, "upper_mark_eV": -1.7}, "Zn 3d": {"electrons_per_atom": 10.0, "centre_eV": -7.87, "lower_mark_eV": -8.0, "upper_mark_eV": -7.7}, "P 3p": {"electrons_per_atom": 4.1, "centre_eV": -3.79, "lower_mark_eV": -6.4, "upper_mark_eV": -1.0}}, "states_at_the_fermi_level_per_eV_per_atom": 0.27, "mean_states_per_eV_per_atom_in_ranges_from_the_fermi_level": {"−1.5 to 0 eV": 0.4, "−0.3 to 0 eV": 0.28, "0 to 0.3 eV": 0.32, "0 to 1.5 eV": 0.3}, "shares_at_the_fermi_level_percent": {"P 3p": 39, "Pd 4d": 28, "Sr 4d": 19, "the rest": 15}, "states_at_the_fermi_level_per_eV_per_atom_of_its_element": {"Sr 4d": 0.2, "Pd 4d": 0.24, "Zn 3d": 0.009, "P 3p": 0.28}}, "structure": {"cell": {"a": 4.163, "b": 4.197, "c": 35.139}, "sites": [["Sr", "4i", 0, 0, 0.3215], ["Sr", "4j", 0.5, 0, 0.424], ["Pd", "2a", 0, 0, 0], ["Pd", "4j", 0.5, 0, 0.1116], ["Pd", "4j", 0.5, 0, 0.2495], ["Zn", "2c", 0.5, 0.5, 0], ["P", "4i", 0, 0, 0.1474], ["P", "4i", 0, 0, 0.2117], ["P", "4j", 0.5, 0, 0.0436]], "relaxed_in": "r²SCAN", "starting_structure": "a calculated one, made by putting other elements into a structure from the Materials Project or the Crystallography Open Database and relaxing it with the learned potential PET-OMat"}, "ground_state": {"method": "r²SCAN", "program": "our DFT code", "energy_above_hull_meV_per_atom": 45, "magnetic_order": "none"}, "notes_on_the_results": {"notes": ["Within 1.5 eV of the Fermi level the density of states, per eV and atom and averaged over about 0.1 eV, is highest (0.61) at −1.30 eV. Within 1.5 eV of the Fermi level it is lowest (0.26) at +0.50 eV."]}, "run_times": {"this_property": ["Our DFT code, r²SCAN single point with density of states, 2 runs (16 atoms, 9×9×9 k-mesh, 16×16×16 k-mesh for the density of states): 2.1 min each on 16 vCPUs (AMD EPYC).", "Of these, the runs added for the analysis of the shells (methods run: r²SCAN) used 34 vCPU-minutes.", "Of these, the runs added for the analysis of the Fermi level (methods run: r²SCAN) used 34 vCPU-minutes.", "A calculation may also rest on runs that weren't added for it."]}}